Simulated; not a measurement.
{"formula": "ZrCu2Zn9", "space_group": "P6/mmm", "property": "plasma frequency and Fermi velocity", "method": {"name": "r²SCAN", "program": "The DFT code and BoltzTraP2 26.3.1", "known_error": "In our tests on 28 metals, its plasma frequencies missed the measured ones by 13% in the median and were mostly too high, most of all in the magnets Fe and FeSn, at 1.7 and 2.6 times the measured."}, "notes": ["BoltzTraP2 interpolated the bands from 1716 irreducible k-points. The sums over the Fermi surface are at 300 K, without spin–orbit coupling. The plasma frequency is Drude's, unscreened. All electrons are taken to have one mean free path λ, which isn't calculated. Correlations that make electrons heavier are left out."], "values": {"plasma_frequency_eV": 5.55, "rms_fermi_velocity_1e5_m_per_s": 8.18, "resistivity_times_mean_free_path_1e-16_ohm_m2": 14.6, "lowest_plasma_frequency_eV": 4.6, "highest_plasma_frequency_eV": 7.09, "resistivity_times_mean_free_path_along_best_axis_1e-16_ohm_m2": 9.76, "resistivity_times_mean_free_path_along_worst_axis_1e-16_ohm_m2": 19.4}, "structure": {"cell": {"a": 8.386, "c": 2.824}, "sites": [["Zr", "1a", 0, 0, 0], ["Cu", "2c", "1/3", "2/3", 0], ["Zn", "3f", 0.5, 0, 0], ["Zn", "6m", 0.182, 0.364, 0.5]], "relaxed_in": "r²SCAN", "starting_structure": "a calculated one from the Alexandria database"}, "ground_state": {"method": "r²SCAN", "program": "dft", "energy_above_hull_meV_per_atom": 65, "magnetic_order": "none"}, "notes_on_the_results": {"notes": ["The plasma frequency is 4.60 eV in the ab plane and 7.09 along c, with a root mean square of 5.55. On their own k-mesh, these sums have 0.25 states per eV and atom at the Fermi level.", "The resistivity times λ is 19.4 × 10⁻¹⁶ Ω m² in the ab plane and 9.76 along c, with a harmonic mean of 14.6.", "The remaining notes are on the crystal's structure and ground state.", "Another structure of this formula, one from Alexandria in space group I4_1/amd, lies 53 meV per atom below the crystal."]}, "run_times": {"this_property": ["r²SCAN single point with band energies (12 atoms, 350 k-points, bands at 63 k-points): 49 s on 4 vCPUs (Intel Xeon).", "r²SCAN single point with band energies, 8 runs (12 atoms, 350 k-points): from 8 s (bands at 120 k-points) to 31 s (bands at 320 k-points) on 16 vCPUs, summing to 2.5 min.", "BoltzTraP2, band interpolation and Boltzmann transport, 5 runs (12 atoms, 5 bands): from 12 s (120 irreducible k-points) to 35 s (1,716 irreducible k-points) on 4 vCPUs (Intel Xeon), summing to 91 s.", "Together these used 49 vCPU-minutes."]}}